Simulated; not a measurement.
{"material": "amorphous SiO₂/largely crystalline HfO₂ with an oxide layer of 50% Ta and 50% W, at 3.6×10¹⁴ cations/cm²", "family": "thinner and thicker dipole layers between amorphous silica and largely crystalline hafnia", "design": {"dopant": "W", "codopant": "Ta", "share": 50, "cations": 4}, "added_cations_1e14_per_cm2": {"Ta": 1.81, "W": 1.81}, "method": "Learned potentials made this structure. NEP89 quenched the two films, and PET-MAD relaxed them, and then, with every mass set to 25 u, melted the middle of the stack at 5000 K, held it at 3200 K for 4.5 ps, cooled it to 1400 K in 9 ps and then to 100 K, and relaxed it. r²SCAN at 500 eV (PAW, Γ point, dipole correction) then relaxed it for up to 12 steps, towards 0.12 eV/Å. Atoms tagged 0 stayed where the potentials put them, and those tagged 2 moved as one body. The undoped stacks' and crystalline oxides' values were calculated beforehand in the DFT code, with the same PAW files. A threshold shift is the vacuum step of a blank, which is the same stack with a layer of HfO₂, less this stack's. The blank's layer has as many cations as this one. What HSE06 adds to the blank is taken from a blank with eight. No cell was tested for whether bonds still join the silica to the hafnia.", "check_against_measurements": "At this dose the method failed its check. With La, Al and Y, mean shifts from the blank were 0.165 V off, where predicting no shift gives 0.166, though the three came out in the measured order. From the stack with no layer, which wasn't the check's zero, they were 0.05 V off. The measured values were interpolated or scaled from other doses, and the other elements and quantities are unchecked at this one. Measured with Ta alone, in other stacks: about +0.1 V from a cap of unknown dose (Sato et al., VLSI Symposium 2008). No measured shift was compared for W.", "limits": "There is no silicon channel, gate metal or fixed charge, and the layer was put at the interface by hand. The potentials have no explicit long-range electrostatics. PET-MAD's energies favour large dipoles more than r²SCAN's do, so it probably exaggerates differences between layers. The slab's free faces can set its gap. The melt's height is fixed by an assumed volume for each oxide, which the added thickness mostly repeats.", "note": "This is one small glass. Its step scatters from glass to glass by 0.6 to 1.2 V, depending on the layer, so only the mean of many is a prediction. A state's shares are as the DFT code divides it among the atoms, and another division would give other shares.", "zero_of_the_shifts": "The blank only adds HfO₂ to HfO₂, which should shift nothing, yet its vacuum step lies 0.21 ± 0.05 V from that of the stack with no layer, for an unknown cause. So the zero of these shifts is unsure by about that much, and those from the blank were mostly more negative than the measured ones. This layer's mean shift is negative from the blank and positive from the stack with no layer, so the calculation doesn't show which way it moves a threshold.", "threshold_shift_of_all_cells_V": {"mean": -0.165, "standard_error": 0.078, "cells": 126, "mean_from_the_stack_with_no_layer": 0.047}, "r2SCAN": {"vacuum_step_hafnia_less_silica_eV": -2.625, "slab_gap_eV": 3.012, "highest_filled_state_shares": {"Si": 0.03, "O": 0.96, "Hf": 0.01, "W": 0.0, "Ta": 0.0}, "lowest_empty_state_shares": {"Si": 0.01, "O": 0.38, "Hf": 0.04, "W": 0.56, "Ta": 0.01}, "threshold_shift_V": 1.08, "largest_force_left_eV_per_angstrom": 0.041, "dopants": {"Ta": {"effective_coordination_number": 4.53, "oxygen_bond_angstrom": 1.901, "share_of_its_oxygens_on_Si": 0.0, "share_of_its_oxygens_on_Hf": 1.0}, "W": {"effective_coordination_number": 4.47, "oxygen_bond_angstrom": 1.827, "share_of_its_oxygens_on_Si": 0.5, "share_of_its_oxygens_on_Hf": 0.5}}, "Si_O_Si_bridges": 43, "oxygens_on_one_Si": 10, "O_O_bonds": 0}, "structure_from_the_learned_potentials": {"cell_angstrom": [10.5, 10.5, 28.0], "elements": "Si O Si Si Si O O O O Si O O Si O O O O O Si O O Si O O Si Si O Si O Si O O O O Si O O Si O Si O O O Si Si O Si Si Si O Si O O O Si O O O O O O O O Si O O O O O Si O O O Hf Hf Hf Hf Hf Hf O Hf O Hf O O O O O Hf Hf O O O O Hf O O O Hf O O O O O Hf O O O O Hf Hf Hf Hf O O O O O O O O Hf O Hf O O O Hf O O O O Hf O O O O Hf O Hf O O Hf O W W O Ta O O O O O O O O Ta O O", "tags": "111101100011101111100011001001100010010001111001001111000110010000110111121221211111212122211222211112121211212212112211112112211122112222221222111111111111111", "positions_angstrom": [[8.323, 9.108, 11.581], [7.235, 10.145, 10.954], [6.11, 7.483, 11.669], [2.352, 7.428, 9.422], [8.864, 7.868, 6.276], [10.376, 2.195, 12.089], [1.445, 6.398, 10.273], [5.533, 2.681, 6.613], [7.373, 4.471, 5.973], [2.384, 2.802, 8.829], [2.967, 10.028, 12.763], [9.305, 3.822, 10.235], [4.718, 4.954, 11.751], [10.433, 10.126, 8.504], [4.54, 10.319, 10.558], [8.713, 1.289, 9.66], [8.921, 8.293, 10.282], [3.422, 1.865, 9.622], [7.89, 7.44, 9.343], [9.747, 3.645, 5.325], [7.304, 3.575, 8.418], [9.928, 2.061, 5.705], [5.872, 5.98, 12.229], [9.375, 9.899, 12.485], [4.35, 5.27, 8.733], [6.373, 3.944, 7.124], [2.658, 8.631, 10.458], [0.784, 9.171, 7.492], [3.167, 4.187, 8.614], [1.653, 5.889, 11.79], [0.817, 4.53, 11.871], [6.188, 0.344, 5.595], [8.029, 0.079, 7.44], [1.421, 7.861, 8.178], [0.141, 3.33, 11.006], [2.064, 2.247, 7.366], [4.922, 0.519, 7.947], [4.232, 3.091, 14.09], [10.311, 8.581, 6.355], [8.949, 4.845, 6.106], [3.718, 6.763, 8.813], [1.094, 6.958, 12.91], [7.424, 8.045, 12.438], [8.563, 4.468, 8.983], [4.749, 0.985, 9.497], [1.906, 10.106, 6.809], [2.13, 1.106, 6.232], [7.419, 1.224, 10.661], [5.07, 1.144, 6.447], [5.334, 5.141, 7.465], [3.7, 9.331, 11.487], [4.758, 8.267, 12.073], [6.08, 1.771, 9.952], [8.056, 5.868, 9.555], [7.746, 10.481, 5.834], [3.649, 1.097, 5.649], [9.071, 6.394, 5.601], [5.013, 4.812, 10.159], [4.832, 3.592, 12.659], [9.815, 1.931, 7.334], [0.899, 1.515, 5.234], [2.995, 4.207, 14.268], [9.45, 4.824, 7.663], [9.256, 0.728, 8.273], [8.181, 7.773, 7.761], [7.981, 8.925, 5.395], [3.243, 5.618, 11.976], [7.739, 1.958, 12.044], [8.751, 1.072, 5.117], [0.914, 7.517, 14.421], [6.402, 7.641, 10.041], [1.105, 2.905, 9.774], [3.361, 8.552, 17.687], [7.167, 9.045, 22.454], [5.275, 7.435, 17.398], [8.917, 6.461, 21.355], [5.415, 1.209, 21.352], [3.501, 4.53, 18.769], [5.415, 6.458, 21.356], [10.157, 3.274, 17.84], [7.097, 5.16, 18.72], [7.263, 1.041, 17.09], [9.103, 1.225, 13.256], [3.593, 2.517, 17.7], [1.914, 10.34, 22.823], [1.848, 4.594, 17.17], [0.17, 5.052, 20.876], [1.946, 6.186, 19.213], [0.166, 9.048, 22.454], [1.915, 6.459, 21.359], [0.162, 10.302, 20.87], [1.922, 0.614, 18.979], [1.809, 3.461, 19.299], [3.664, 10.297, 20.868], [0.166, 3.795, 22.456], [7.167, 2.322, 21.064], [1.913, 2.646, 22.88], [5.538, 6.395, 19.24], [9.162, 7.671, 16.995], [0.013, 4.786, 14.542], [8.932, 5.785, 19.29], [8.917, 7.896, 22.882], [10.494, 6.214, 17.338], [5.415, 10.338, 22.825], [7.294, 10.182, 18.783], [0.167, 7.578, 21.064], [1.84, 6.496, 15.386], [3.466, 1.653, 14.078], [8.914, 10.338, 22.829], [3.878, 10.455, 18.18], [8.917, 1.21, 21.354], [3.666, 9.045, 22.453], [0.003, 10.111, 18.783], [1.916, 7.899, 22.883], [5.487, 1.051, 19.097], [8.859, 8.843, 18.864], [7.168, 10.295, 20.869], [3.665, 7.571, 21.067], [5.621, 9.126, 18.441], [8.885, 0.989, 19.218], [0.587, 8.619, 17.604], [5.622, 2.458, 17.227], [0.165, 2.33, 21.062], [1.582, 2.206, 17.599], [9.96, 7.695, 15.119], [7.167, 7.572, 21.065], [8.913, 5.088, 22.826], [1.982, 7.098, 17.36], [5.519, 8.384, 15.581], [10.382, 0.865, 17.187], [5.416, 2.646, 22.879], [3.662, 5.045, 20.873], [0.262, 4.901, 18.827], [7.547, 3.526, 17.449], [7.163, 5.046, 20.871], [3.665, 2.322, 21.065], [5.414, 5.087, 22.829], [3.664, 3.794, 22.456], [8.917, 2.646, 22.882], [1.913, 1.211, 21.351], [1.262, 2.696, 15.647], [5.416, 7.897, 22.879], [7.166, 3.794, 22.454], [1.916, 5.089, 22.835], [2.281, 0.177, 14.453], [1.503, 4.44, 15.289], [5.416, 3.887, 18.698], [6.459, 10.008, 15.643], [5.224, 3.145, 15.375], [8.957, 2.242, 15.129], [3.854, 6.01, 17.304], [0.696, 0.731, 14.117], [4.981, 0.506, 16.497], [1.785, 8.87, 14.706], [2.468, 0.408, 16.304], [7.264, 6.62, 17.259], [8.892, 2.142, 16.922], [7.879, 9.261, 16.628], [7.227, 0.23, 14.193]]}, "structure_after_r2SCAN": {"cell_angstrom": [10.5, 10.5, 28.0], "elements": "Si O Si Si Si O O O O Si O O Si O O O O O Si O O Si O O Si Si O Si O Si O O O O Si O O Si O Si O O O Si Si O Si Si Si O Si O O O Si O O O O O O O O Si O O O O O Si O O O Hf Hf Hf Hf Hf Hf O Hf O Hf O O O O O Hf Hf O O O O Hf O O O Hf O O O O O Hf O O O O Hf Hf Hf Hf O O O O O O O O Hf O Hf O O O Hf O O O O Hf O O O O Hf O Hf O O Hf O W W O Ta O O O O O O O O Ta O O", "tags": "111101100011101111100011001001100010010001111001001111000110010000110111121221211111212122211222211112121211212212112211112112211122112222221222111111111111111", "positions_angstrom": [[8.383, 9.054, 11.539], [7.284, 10.108, 10.962], [6.168, 7.428, 11.647], [2.341, 7.388, 9.393], [8.864, 7.868, 6.276], [10.472, 2.126, 12.022], [1.477, 6.293, 10.197], [5.533, 2.681, 6.613], [7.373, 4.471, 5.973], [2.384, 2.802, 8.829], [3.034, 9.961, 12.663], [9.309, 3.816, 10.246], [4.817, 4.883, 11.687], [10.433, 10.126, 8.504], [4.559, 10.239, 10.467], [8.716, 1.288, 9.66], [8.96, 8.247, 10.242], [3.427, 1.868, 9.639], [7.907, 7.41, 9.32], [9.747, 3.645, 5.325], [7.304, 3.575, 8.418], [9.928, 2.061, 5.705], [5.935, 5.926, 12.21], [9.502, 9.808, 12.395], [4.35, 5.27, 8.733], [6.373, 3.944, 7.124], [2.643, 8.554, 10.465], [0.784, 9.171, 7.492], [3.167, 4.187, 8.614], [1.741, 5.798, 11.702], [0.89, 4.459, 11.842], [6.188, 0.344, 5.595], [8.029, 0.079, 7.44], [1.421, 7.861, 8.178], [0.16, 3.303, 10.966], [2.064, 2.247, 7.366], [4.922, 0.519, 7.947], [4.449, 2.951, 13.957], [10.311, 8.581, 6.355], [8.949, 4.845, 6.106], [3.718, 6.763, 8.813], [1.236, 6.918, 12.787], [7.484, 7.997, 12.411], [8.568, 4.453, 8.98], [4.752, 0.98, 9.489], [1.906, 10.106, 6.809], [2.13, 1.106, 6.232], [7.438, 1.192, 10.67], [5.07, 1.144, 6.447], [5.334, 5.141, 7.465], [3.759, 9.24, 11.399], [4.805, 8.203, 12.038], [6.078, 1.74, 10.004], [8.058, 5.845, 9.562], [7.746, 10.481, 5.834], [3.649, 1.097, 5.649], [9.071, 6.394, 5.601], [5.096, 4.792, 10.1], [4.998, 3.48, 12.522], [9.815, 1.931, 7.334], [0.899, 1.515, 5.234], [3.223, 4.063, 14.163], [9.45, 4.824, 7.663], [9.256, 0.728, 8.273], [8.181, 7.773, 7.761], [7.981, 8.925, 5.395], [3.324, 5.505, 11.902], [7.81, 1.903, 12.058], [8.751, 1.072, 5.117], [1.136, 7.419, 14.31], [6.427, 7.625, 10.026], [1.079, 2.886, 9.716], [3.664, 8.325, 17.483], [7.485, 8.785, 22.24], [5.569, 7.194, 17.184], [9.235, 6.201, 21.141], [5.732, 0.949, 21.138], [3.808, 4.305, 18.552], [5.733, 6.198, 21.142], [10.466, 3.03, 17.698], [7.4, 4.925, 18.519], [7.524, 0.794, 16.908], [9.24, 1.123, 13.157], [3.893, 2.344, 17.502], [2.232, 10.08, 22.609], [2.13, 4.396, 17.0], [0.488, 4.792, 20.662], [2.254, 5.973, 19.013], [0.484, 8.787, 22.241], [2.233, 6.199, 21.145], [0.48, 10.041, 20.656], [2.225, 0.398, 18.834], [2.129, 3.249, 19.116], [3.982, 10.036, 20.654], [0.484, 3.535, 22.242], [7.485, 2.062, 20.85], [2.231, 2.386, 22.666], [5.828, 6.15, 19.036], [9.429, 7.419, 16.88], [0.183, 4.591, 14.422], [9.242, 5.596, 19.069], [9.235, 7.636, 22.668], [10.792, 5.968, 17.112], [5.733, 10.077, 22.611], [7.588, 9.926, 18.57], [0.485, 7.318, 20.85], [2.064, 6.32, 15.184], [3.67, 1.524, 13.976], [9.232, 10.078, 22.615], [4.16, 10.213, 17.997], [9.235, 0.95, 21.14], [3.984, 8.785, 22.239], [0.325, 9.875, 18.578], [2.233, 7.639, 22.669], [5.777, 0.812, 18.904], [9.169, 8.612, 18.702], [7.486, 10.035, 20.655], [3.983, 7.311, 20.853], [5.916, 8.884, 18.24], [9.173, 0.764, 18.992], [0.896, 8.359, 17.473], [5.908, 2.238, 17.028], [0.483, 2.069, 20.848], [1.897, 1.985, 17.413], [10.192, 7.575, 15.016], [7.484, 7.312, 20.851], [9.23, 4.827, 22.612], [2.288, 6.875, 17.155], [5.79, 8.14, 15.387], [10.691, 0.616, 16.999], [5.734, 2.385, 22.665], [3.98, 4.784, 20.659], [0.578, 4.677, 18.619], [7.849, 3.278, 17.32], [7.481, 4.786, 20.657], [3.983, 2.062, 20.851], [5.732, 4.827, 22.615], [3.982, 3.534, 22.242], [9.235, 2.386, 22.668], [2.231, 0.951, 21.137], [1.504, 2.517, 15.487], [5.734, 7.636, 22.665], [7.484, 3.533, 22.24], [2.233, 4.828, 22.621], [2.468, 0.06, 14.355], [1.695, 4.273, 15.135], [5.722, 3.667, 18.496], [6.716, 9.771, 15.495], [5.493, 2.974, 15.204], [9.202, 2.043, 15.052], [4.148, 5.785, 17.08], [0.869, 0.564, 14.022], [5.24, 0.279, 16.313], [2.044, 8.734, 14.668], [2.736, 0.256, 16.23], [7.544, 6.365, 17.063], [9.178, 1.881, 16.834], [8.138, 9.015, 16.498], [7.426, 0.06, 14.064]]}, "run_times": ["melt and quench of 2 cells with the learned potential PET-MAD, 64 runs (159 atoms): 2,509 to 5,052 s each on 4 vCPUs (AMD EPYC, Intel Xeon).", "r²SCAN relaxation, 128 runs (159 atoms): 104 to 680 s each on 16 vCPUs (AMD EPYC, Intel Xeon).", "HSE06 single point, 4 runs (159 atoms): 399 to 726 s each on 16 vCPUs (AMD EPYC)."]}